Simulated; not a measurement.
{"material": "amorphous Sc₁O₀.₉₁N₀.₃₉ on monolayer WSe₂", "family": "amorphous insulators on monolayer channels", "design": {"channel": "WSe2", "host": "Sc", "guest": null, "share": 0.1, "nitrogen": 0.3}, "what": "one periodic stack of amorphous Sc₁O₀.₉₁N₀.₃₉ and monolayer WSe₂, with two interfaces", "formula": "Sc57W12H8N23O55Se24", "method": "A stack is periodic, with one perfect trigonal prismatic sheet of 12 formula units between the two faces of a film of the insulator. The film was melted and quenched alone by the learned potential PET-MAD, with every mass set to 25 u, and four hydrogens on each face, which extra anions balance (two H₂O in an oxide). Restraints kept it within 21 Å, the anions apart, and each hydrogen on an anion near its face. That potential, with D3's dispersion, laid the sheet on the film and set the stack's height. Then r²SCAN+rVV10 relaxed its atoms for up to about eight steps at Γ, and r²SCAN at one other k-point lined up the sheet and the film's middle by the potentials at their atoms. The insulator's edges are medians over 6 cells of the glass alone, which PET-MAD quenched and r²SCAN relaxed. They are from PBE0 with 1/ε∞ of exact exchange, in one snapshot of PET-MAD's zero-point and 300 K vibrations. The sheet is cut from the 2H crystal, as r²SCAN+rVV10 relaxes that. Its edges are the free sheet's in HSE06, each moved as spin–orbit coupling moves r²SCAN's. The code is our DFT code, but for the crystal, the spin–orbit shifts and the glass's ε∞, which are VASP's.", "check_against_measurements": {"summary": "This method failed its check, against 20 barriers for holes by photoemission on MoS₂ and WS₂ of one or more layers. A change of insulator was 1.31 eV off (root mean square), where 0.5 was allowed and predicting no change gives 1.28. The values were 1.0 eV off, and the worst, one each of TiO₂ and ZnO, 2.5 eV. Three changes of channel on silica were 0.95 eV off, against 0.57. Six conduction edges by internal photoemission were from 0.4 eV too low to 1.4 eV too high. These figures are from before hydrogen was tethered to the anions in the melt. The channel's gap, which the barrier for electrons subtracts, is unchecked, as are the density, the permittivity and the bonds.", "properties": {}}, "caveats": ["The barriers rest on the dipoles of the film's faces, which the potential and the assumed amount of hydrogen set, and the standard errors leave that out. The potential feels no long-range field, and nothing keeps a film unpolarised. So a stack's barriers are for the film's middle, between faces whose own can differ by 2 eV. An insulator that is grown on a sheet may meet it quite differently, and its screening of the sheet's gap isn't included.", "A stack has a gap if r²SCAN gives it over 0.3 eV at its one k-point. The others are averaged in, and the mean is unsound if they are the majority.", "By our own rule, a cell is partly crystallised if its cations' strongest Bragg peak is over half a perfect crystal's. Glassy ones have 0.15 to 0.4 of it, and some lie between.", "The hybrid's gaps of these glasses can miss those of real films by about 2 eV either way. Silica's is 9.9 eV against a measured 8.9 (Afanas'ev and Stesmans, 2000).", "The quick quench leaves defects in some films, such as molecules of water, or silicon with under four anions."], "this_stack": {"electron_barrier_ev": 1.741, "hole_barrier_ev": 0.464, "r2scan_gap_at_one_k_point_ev": 1.434}, "mean_of_all_stacks": {"electron_barrier_ev": 1.882, "hole_barrier_ev": 0.324, "percent_with_a_gap": 100.0}, "partly_crystallised": false, "strongest_bragg_peak_of_the_cations": 0.214, "closest_pair_across_without_hydrogen": {"atoms": "Se–Sc", "angstrom": 3.04}, "hydrogens_on_no_anion": 0, "quench_ps": 14.1, "structure_from_learned_potential": {"lattice_angstrom": [[11.424, 0.0, 0.0], [-5.712, 9.894, 0.0], [0.0, 0.0, 23.479]], "sites_fractional": [["W", 0.1681, 0.6281, 0.0641], ["Se", 0.8341, 0.2916, 0.992], ["Se", 0.8347, 0.2934, 0.1328], ["W", 0.334, 0.9583, 0.065], ["Se", 0.0021, 0.6265, 0.9921], ["Se", 0.0011, 0.6249, 0.1347], ["W", 0.1671, 0.1248, 0.0641], ["Se", 0.8347, 0.7911, 0.993], ["Se", 0.8339, 0.7909, 0.1337], ["W", 0.3361, 0.459, 0.0635], ["Se", 0.0008, 0.1241, 0.9928], ["Se", 0.0, 0.1265, 0.1344], ["W", 0.5012, 0.7915, 0.0635], ["Se", 0.1687, 0.4611, 0.9943], ["Se", 0.1683, 0.4587, 0.1329], ["W", 0.5009, 0.2914, 0.0631], ["Se", 0.1679, 0.9577, 0.9942], ["Se", 0.1671, 0.9589, 0.1355], ["W", 0.6661, 0.6238, 0.0634], ["Se", 0.3329, 0.2908, 0.9923], ["Se", 0.3355, 0.2913, 0.1343], ["W", 0.8342, 0.9586, 0.0636], ["Se", 0.5004, 0.6249, 0.992], ["Se", 0.5006, 0.625, 0.1344], ["W", 0.668, 0.1234, 0.0633], ["Se", 0.3352, 0.7947, 0.9942], ["Se", 0.3355, 0.792, 0.1357], ["W", 0.8352, 0.4604, 0.0628], ["Se", 0.5004, 0.1235, 0.9932], ["Se", 0.5025, 0.1251, 0.1341], ["W", 0.002, 0.7912, 0.0641], ["Se", 0.6672, 0.4584, 0.992], ["Se", 0.6671, 0.4572, 0.1335], ["W", 0.0007, 0.2915, 0.0628], ["Se", 0.668, 0.9572, 0.9921], ["Se", 0.667, 0.9567, 0.1341], ["O", 0.3676, 0.8676, 0.5412], ["O", 0.9867, 0.8126, 0.3234], ["O", 0.088, 0.6716, 0.5128], ["O", 0.3942, 0.2885, 0.5948], ["Sc", 0.5262, 0.0391, 0.5897], ["O", 0.0077, 0.7322, 0.6142], ["O", 0.5806, 0.7937, 0.5477], ["Sc", 0.3552, 0.9104, 0.7123], ["N", 0.261, 0.3666, 0.392], ["O", 0.7691, 0.6183, 0.701], ["Sc", 0.2141, 0.2534, 0.731], ["N", 0.7429, 0.1127, 0.5861], ["O", 0.5126, 0.9106, 0.2699], ["Sc", 0.7631, 0.9554, 0.557], ["O", 0.5567, 0.658, 0.6639], ["Sc", 0.8789, 0.6034, 0.5462], ["N", 0.1929, 0.2922, 0.2655], ["O", 0.5459, 0.015, 0.7571], ["O", 0.7358, 0.1262, 0.2411], ["N", 0.9574, 0.5979, 0.7903], ["Sc", 0.0463, 0.0098, 0.481], ["N", 0.0519, 0.345, 0.6114], ["O", 0.666, 0.7445, 0.2651], ["Sc", 0.6726, 0.4443, 0.2845], ["O", 0.3304, 0.0752, 0.4441], ["Sc", 0.3338, 0.2407, 0.3997], ["Sc", 0.4727, 0.8108, 0.4728], ["O", 0.3946, 0.5133, 0.5648], ["N", 0.8616, 0.4187, 0.5545], ["Sc", 0.1406, 0.4958, 0.6798], ["Sc", 0.1845, 0.1947, 0.8582], ["Sc", 0.7775, 0.8018, 0.6916], ["Sc", 0.5309, 0.4925, 0.6134], ["Sc", 0.4139, 0.193, 0.6619], ["O", 0.824, 0.3908, 0.3023], ["Sc", 0.3393, 0.9675, 0.8664], ["O", 0.1771, 0.708, 0.6988], ["O", 0.6771, 0.3262, 0.7807], ["Sc", 0.6713, 0.6931, 0.5016], ["O", 0.8813, 0.2354, 0.4547], ["Sc", 0.0452, 0.1196, 0.3158], ["Sc", 0.965, 0.67, 0.701], ["O", 0.2913, 0.9784, 0.644], ["Sc", 0.5475, 0.8514, 0.7995], ["O", 0.6763, 0.1395, 0.3604], ["Sc", 0.884, 0.0978, 0.7789], ["O", 0.8337, 0.2149, 0.8279], ["O", 0.4215, 0.6532, 0.7892], ["O", 0.3091, 0.1314, 0.7406], ["Sc", 0.2103, 0.4459, 0.3245], ["N", 0.4624, 0.3653, 0.4681], ["Sc", 0.5795, 0.6829, 0.3522], ["N", 0.9299, 0.2104, 0.3355], ["O", 0.0772, 0.493, 0.2599], ["Sc", 0.8587, 0.3387, 0.3809], ["Sc", 0.0653, 0.9466, 0.6263], ["Sc", 0.8535, 0.7847, 0.2602], ["O", 0.9989, 0.0787, 0.4084], ["Sc", 0.3719, 0.8103, 0.3295], ["Sc", 0.2094, 0.7859, 0.602], ["Sc", 0.7444, 0.2438, 0.5082], ["Sc", 0.4556, 0.5357, 0.7321], ["O", 0.5041, 0.3309, 0.3523], ["N", 0.7223, 0.9078, 0.7512], ["O", 0.7074, 0.596, 0.3564], ["O", 0.7872, 0.6156, 0.4688], ["N", 0.234, 0.6458, 0.8727], ["O", 0.8979, 0.4587, 0.6882], ["Sc", 0.9949, 0.6105, 0.2985], ["O", 0.1527, 0.9593, 0.5443], ["Sc", 0.9569, 0.1491, 0.6428], ["O", 0.5348, 0.2512, 0.2524], ["O", 0.6989, 0.5952, 0.5717], ["Sc", 0.5708, 0.1073, 0.2848], ["N", 0.1133, 0.4656, 0.7691], ["Sc", 0.223, 0.3192, 0.585], ["O", 0.0738, 0.4512, 0.3807], ["O", 0.4101, 0.012, 0.3452], ["Sc", 0.7935, 0.0577, 0.4002], ["Sc", 0.9039, 0.284, 0.2623], ["Sc", 0.8226, 0.301, 0.6301], ["O", 0.8373, 0.8909, 0.493], ["O", 0.5343, 0.157, 0.523], ["N", 0.8728, 0.939, 0.6238], ["O", 0.9092, 0.9835, 0.2615], ["O", 0.5174, 0.4721, 0.2533], ["O", 0.6192, 0.002, 0.4584], ["Sc", 0.2493, 0.4838, 0.8288], ["O", 0.1878, 0.7678, 0.3073], ["O", 0.1146, 0.3221, 0.8817], ["N", 0.8667, 0.194, 0.7076], ["Sc", 0.158, 0.6713, 0.7906], ["N", 0.3105, 0.7924, 0.423], ["Sc", 0.1946, 0.9268, 0.3533], ["Sc", 0.3643, 0.4764, 0.4692], ["O", 0.0784, 0.8713, 0.4306], ["O", 0.5266, 0.9546, 0.8639], ["O", 0.1932, 0.0244, 0.8625], ["O", 0.4717, 0.1631, 0.8506], ["Sc", 0.6637, 0.0253, 0.6919], ["N", 0.4801, 0.8825, 0.6532], ["Sc", 0.6307, 0.1453, 0.8268], ["N", 0.6052, 0.2149, 0.6547], ["O", 0.2884, 0.4451, 0.6848], ["Sc", 0.9049, 0.3822, 0.7716], ["O", 0.8437, 0.6035, 0.2498], ["N", 0.3884, 0.6335, 0.3172], ["Sc", 0.6313, 0.4443, 0.4214], ["O", 0.6904, 0.8866, 0.3568], ["O", 0.956, 0.5858, 0.3865], ["N", 0.1707, 0.2165, 0.507], ["Sc", 0.4637, 0.2817, 0.7891], ["Sc", 0.0742, 0.4868, 0.551], ["O", 0.0039, 0.8677, 0.7111], ["O", 0.1757, 0.4824, 0.4835], ["O", 0.1431, 0.157, 0.65], ["O", 0.6953, 0.3124, 0.4346], ["O", 0.2298, 0.1115, 0.3285], ["Sc", 0.1322, 0.6098, 0.4315], ["N", 0.3353, 0.3578, 0.8067], ["N", 0.0721, 0.1179, 0.7862], ["Sc", 0.4416, 0.7083, 0.6111], ["Sc", 0.2329, 0.8811, 0.4831], ["Sc", 0.1376, 0.9685, 0.779], ["O", 0.2286, 0.6201, 0.6054], ["N", 0.5242, 0.6618, 0.4422], ["N", 0.262, 0.8802, 0.7917], ["Sc", 0.5272, 0.0982, 0.4179], ["Sc", 0.082, 0.2862, 0.4366], ["Sc", 0.8978, 0.7195, 0.3985], ["Sc", 0.6904, 0.4102, 0.7053], ["N", 0.4996, 0.3848, 0.7054], ["Sc", 0.3759, 0.2769, 0.2757], ["Sc", 0.7059, 0.9411, 0.2717], ["Sc", 0.3783, 0.2004, 0.5176], ["H", 0.1337, 0.5336, 0.2269], ["H", 0.178, 0.3096, 0.2242], ["H", 0.5444, 0.567, 0.2478], ["H", 0.4105, 0.6477, 0.2744], ["H", 0.323, 0.707, 0.8928], ["H", 0.0205, 0.2978, 0.8791], ["H", 0.8907, 0.6074, 0.816], ["H", 0.1617, 0.6099, 0.9036]]}, "structure_after_r2scan": {"lattice_angstrom": [[11.424, 0.0, 0.0], [-5.712, 9.894, 0.0], [0.0, 0.0, 23.479]], "sites_fractional": [["W", 0.2157, 0.6239, 0.064], ["Se", 0.8829, 0.2903, 0.9925], ["Se", 0.8847, 0.2895, 0.1335], ["W", 0.3845, 0.9567, 0.0643], ["Se", 0.0466, 0.6225, 0.9938], ["Se", 0.0481, 0.6237, 0.1352], ["W", 0.2155, 0.1222, 0.0626], ["Se", 0.8822, 0.7886, 0.9925], ["Se", 0.8815, 0.7908, 0.1344], ["W", 0.3836, 0.4566, 0.0633], ["Se", 0.0495, 0.1228, 0.9912], ["Se", 0.0495, 0.1225, 0.1339], ["W", 0.5495, 0.7891, 0.0633], ["Se", 0.2184, 0.4592, 0.9927], ["Se", 0.2173, 0.457, 0.1341], ["W", 0.5484, 0.2879, 0.0635], ["Se", 0.2173, 0.9541, 0.9928], ["Se", 0.217, 0.9576, 0.1351], ["W", 0.7147, 0.6216, 0.0638], ["Se", 0.3825, 0.2895, 0.9916], ["Se", 0.3808, 0.2876, 0.1342], ["W", 0.8824, 0.9567, 0.0627], ["Se", 0.5497, 0.6227, 0.9918], ["Se", 0.5486, 0.623, 0.1344], ["W", 0.7156, 0.122, 0.0635], ["Se", 0.3829, 0.7899, 0.9934], ["Se", 0.3835, 0.7895, 0.1356], ["W", 0.881, 0.4562, 0.0642], ["Se", 0.5502, 0.1229, 0.9922], ["Se", 0.5507, 0.1229, 0.1351], ["W", 0.0491, 0.79, 0.0642], ["Se", 0.7149, 0.4552, 0.9924], ["Se", 0.7128, 0.4537, 0.1351], ["W", 0.0515, 0.2902, 0.0625], ["Se", 0.7153, 0.9561, 0.9916], ["Se", 0.7157, 0.9555, 0.1341], ["O", 0.3557, 0.8685, 0.5414], ["O", 0.9857, 0.8124, 0.3241], ["O", 0.0776, 0.6726, 0.5126], ["O", 0.3825, 0.2895, 0.5942], ["Sc", 0.5149, 0.0422, 0.5891], ["O", 0.9932, 0.7325, 0.6139], ["O", 0.5693, 0.7964, 0.5482], ["Sc", 0.3319, 0.9078, 0.7133], ["N", 0.2543, 0.3682, 0.3921], ["O", 0.7466, 0.6132, 0.6992], ["Sc", 0.2032, 0.2546, 0.7298], ["N", 0.7266, 0.1136, 0.5853], ["O", 0.5109, 0.9125, 0.2705], ["Sc", 0.7514, 0.9581, 0.5573], ["O", 0.5407, 0.6579, 0.6642], ["Sc", 0.8687, 0.6057, 0.5456], ["N", 0.1916, 0.292, 0.2649], ["O", 0.5226, 0.0117, 0.7584], ["O", 0.7333, 0.128, 0.2394], ["N", 0.9304, 0.5937, 0.7901], ["Sc", 0.0381, 0.0116, 0.4803], ["N", 0.0371, 0.3447, 0.6128], ["O", 0.6583, 0.7457, 0.2635], ["Sc", 0.6697, 0.4456, 0.2834], ["O", 0.3199, 0.0761, 0.4426], ["Sc", 0.3295, 0.2438, 0.3981], ["Sc", 0.4642, 0.814, 0.4738], ["O", 0.3822, 0.5143, 0.5654], ["N", 0.8503, 0.4203, 0.5547], ["Sc", 0.1237, 0.4975, 0.6809], ["Sc", 0.1587, 0.1942, 0.8567], ["Sc", 0.7599, 0.8006, 0.6918], ["Sc", 0.5206, 0.4946, 0.6136], ["Sc", 0.3937, 0.1898, 0.6621], ["O", 0.8191, 0.3923, 0.3019], ["Sc", 0.3138, 0.9659, 0.8672], ["O", 0.1568, 0.7065, 0.7004], ["O", 0.6538, 0.3207, 0.7819], ["Sc", 0.6648, 0.6988, 0.5019], ["O", 0.8744, 0.2384, 0.4543], ["Sc", 0.0414, 0.1204, 0.3154], ["Sc", 0.9432, 0.6659, 0.6996], ["O", 0.2659, 0.9755, 0.6459], ["Sc", 0.5246, 0.8481, 0.8002], ["O", 0.6723, 0.1404, 0.3602], ["Sc", 0.862, 0.0956, 0.7795], ["O", 0.8108, 0.2109, 0.829], ["O", 0.4025, 0.6497, 0.79], ["O", 0.2905, 0.1276, 0.7422], ["Sc", 0.2057, 0.4471, 0.3245], ["N", 0.4571, 0.3678, 0.467], ["Sc", 0.5749, 0.6858, 0.3526], ["N", 0.9257, 0.2117, 0.3352], ["O", 0.0748, 0.4921, 0.2589], ["Sc", 0.8535, 0.3408, 0.3813], ["Sc", 0.0499, 0.9461, 0.627], ["Sc", 0.8462, 0.7814, 0.2645], ["O", 0.9939, 0.0815, 0.4081], ["Sc", 0.3676, 0.8126, 0.3297], ["Sc", 0.196, 0.7879, 0.602], ["Sc", 0.7351, 0.245, 0.5077], ["Sc", 0.44, 0.5367, 0.7328], ["O", 0.5002, 0.3375, 0.3502], ["N", 0.7002, 0.9059, 0.7519], ["O", 0.7065, 0.6022, 0.3528], ["O", 0.7779, 0.6193, 0.4679], ["N", 0.2185, 0.6504, 0.8729], ["O", 0.8754, 0.4552, 0.6885], ["Sc", 0.993, 0.6126, 0.2994], ["O", 0.1407, 0.9588, 0.5444], ["Sc", 0.9419, 0.1502, 0.6454], ["O", 0.5311, 0.2514, 0.251], ["O", 0.6883, 0.5985, 0.5711], ["Sc", 0.5676, 0.1077, 0.285], ["N", 0.0904, 0.4669, 0.7703], ["Sc", 0.2106, 0.3187, 0.5851], ["O", 0.0692, 0.4551, 0.3793], ["O", 0.4062, 0.0151, 0.3444], ["Sc", 0.7888, 0.0594, 0.4002], ["Sc", 0.8988, 0.2867, 0.2628], ["Sc", 0.8057, 0.301, 0.6306], ["O", 0.8299, 0.8968, 0.4936], ["O", 0.5234, 0.1558, 0.5203], ["N", 0.8561, 0.94, 0.6253], ["O", 0.9059, 0.9815, 0.2612], ["O", 0.5171, 0.4726, 0.2487], ["O", 0.6112, 0.0023, 0.4574], ["Sc", 0.2282, 0.4846, 0.8281], ["O", 0.1848, 0.7693, 0.3064], ["O", 0.0875, 0.3207, 0.8807], ["N", 0.8446, 0.1923, 0.7084], ["Sc", 0.1303, 0.6691, 0.7917], ["N", 0.3022, 0.7952, 0.4228], ["Sc", 0.1923, 0.9297, 0.3545], ["Sc", 0.3562, 0.4777, 0.4698], ["O", 0.0703, 0.8733, 0.4308], ["O", 0.5025, 0.9494, 0.8654], ["O", 0.1681, 0.0242, 0.8635], ["O", 0.4507, 0.1606, 0.8542], ["Sc", 0.6415, 0.0231, 0.6932], ["N", 0.4578, 0.8808, 0.6536], ["Sc", 0.6068, 0.1401, 0.8281], ["N", 0.5859, 0.2127, 0.6545], ["O", 0.2695, 0.4453, 0.6878], ["Sc", 0.8815, 0.3778, 0.7722], ["O", 0.8447, 0.6064, 0.2484], ["N", 0.3839, 0.635, 0.317], ["Sc", 0.6264, 0.4485, 0.4205], ["O", 0.6912, 0.8883, 0.3562], ["O", 0.9481, 0.5851, 0.3871], ["N", 0.166, 0.2213, 0.5063], ["Sc", 0.4425, 0.2775, 0.7917], ["Sc", 0.0626, 0.4871, 0.5512], ["O", 0.9818, 0.8634, 0.7114], ["O", 0.1672, 0.4836, 0.4838], ["O", 0.1296, 0.157, 0.6494], ["O", 0.6871, 0.3141, 0.4331], ["O", 0.2262, 0.1135, 0.3282], ["Sc", 0.1247, 0.6106, 0.4322], ["N", 0.3146, 0.3558, 0.8082], ["N", 0.0529, 0.1201, 0.7835], ["Sc", 0.4266, 0.7087, 0.6111], ["Sc", 0.2232, 0.8833, 0.4836], ["Sc", 0.1149, 0.9674, 0.779], ["O", 0.2133, 0.6208, 0.6066], ["N", 0.5167, 0.6642, 0.4422], ["N", 0.238, 0.8785, 0.7931], ["Sc", 0.5219, 0.1011, 0.4179], ["Sc", 0.075, 0.288, 0.4366], ["Sc", 0.893, 0.7211, 0.3987], ["Sc", 0.6681, 0.4053, 0.7066], ["N", 0.4762, 0.3796, 0.7066], ["Sc", 0.3741, 0.2783, 0.275], ["Sc", 0.7044, 0.943, 0.2714], ["Sc", 0.3693, 0.2031, 0.5167], ["H", 0.1363, 0.5385, 0.228], ["H", 0.1753, 0.3192, 0.2255], ["H", 0.5411, 0.5677, 0.2488], ["H", 0.4097, 0.654, 0.2745], ["H", 0.3108, 0.7187, 0.8886], ["H", 0.9933, 0.2946, 0.8743], ["H", 0.8581, 0.6028, 0.8118], ["H", 0.154, 0.6168, 0.9065]]}, "definitions": "The barrier for holes is the channel's valence edge less the insulator's, and that for electrons is the insulator's conduction edge less the channel's. By our own rule, the glass's valence edge passes over one filled level for every 20 anions, which in oxides usually puts it 0.2 to 0.7 eV under the highest, and with nitrogen can put it further. Its conduction edge passes over up to as many empty levels that are spread over fewer than ten atoms.", "run_times": ["r²SCAN and HSE06 on the channel in our DFT code, 2 runs (3 to 12 atoms): 24 to 45 s each on 16 vCPUs (AMD EPYC, Intel Xeon).", "melt, quench and vibrations of the glass with PET-MAD, 6 runs (106 atoms): 2,208 to 2,354 s each on 4 vCPUs (AMD EPYC).", "r²SCAN relaxation of the glass in our DFT code, 6 runs (106 atoms): 88 to 335 s each on 16 vCPUs (AMD EPYC, Intel Xeon).", "levels of the glass in our DFT code, once with HSE06 and twice with dielectric-dependent PBE0, 6 runs (106 atoms): 229 to 548 s each on 16 vCPUs (AMD EPYC, Intel Xeon).", "melt and quench of the film with PET-MAD, 16 runs (143 atoms): 2,053 to 2,684 s each on 4 vCPUs (AMD EPYC).", "relaxation of the sheet on the film with PET-MAD and D3, 16 runs (179 atoms): 189 to 720 s each on 4 vCPUs (AMD EPYC).", "r²SCAN+rVV10 relaxation of the stack in our DFT code, 16 runs (179 atoms): 80 to 306 s each on 16 vCPUs (AMD EPYC, Intel Xeon)."]}